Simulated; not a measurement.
{"formula": "SrAu2SnGe", "space_group": "P4/nmm", "property": "relaxed structure and formation energy", "method": {"name": "r²SCAN", "program": "our DFT code", "known_error": "On alloys and other crystals with few anions or none in our tests, it missed measured formation enthalpies by 0.05 eV per atom and volumes by 1.5% on average. Its competing phases and elements may have used any of our builds. Put on one zero, their energies agreed within 0.13 meV per atom in nine of ten, but about one magnetic run in fifty ended in another state."}, "notes": ["A learned potential took the relaxation's first steps, and DFT finished it. No distortion of lower symmetry was looked for, except any that an order of spins or orbitals brings, so the crystal may be unstable against one.", "The values with spin–orbit coupling rest on a further run, with no atom moved. All the others leave it out. In our tests on six compounds, our DFT code and VASP differed by 0.01 eV per atom on average in the coupling's effect on the formation energy.", "The hull is built from a list of measured and predicted phases of these elements, in the same method. Most of those were relaxed by a learned potential and then loosely by DFT, which in a few left the potential's cell as it was.", "In our tests the cohesive energies of 22 transition metals missed by 0.4 eV per atom on average, and a compound carries its elements' errors in proportion.", "The states at the Fermi level are averaged over about 0.1 eV.", "A label such as Au1 counts that element's sites, in the structure's order.", "The formation energy is relative to fcc Sr (ferromagnetic in r²SCAN, unlike the real metal; the moments lower that metal by about 8 meV per Sr atom), fcc Au, grey Sn and diamond Ge.", "Our list of phases has no other structure of this formula, so none was compared.", "r²SCAN puts grey tin, the reference for Sn, about 0.1 eV per atom too far below white tin, the metal (against the real difference in Mehl et al., arXiv:2010.07168). So a metal's formation energy can be about 0.1 eV too high for each Sn atom, as our fit to measured intermetallics also finds, with a wide scatter. That changes its energy above the hull only where elemental Sn is a competing phase."], "values": {"formation_energy_eV_per_atom": -0.554, "energy_above_hull_meV_per_atom": 0, "cohesive_energy_eV_per_atom": 3.71, "band_gap_eV": 0.0, "states_at_fermi_level_per_eV_per_atom": 0.34, "unenhanced_sommerfeld_coefficient_mJ_per_K2_per_mol_of_atoms": 0.81, "density_g_per_cm3": 9.64, "volume_Å3_per_atom": 23.17, "magnetic_order": "none", "formation_energy_with_spin_orbit_eV_per_atom": -0.568, "band_gap_with_spin_orbit_eV": 0.0, "states_at_fermi_level_with_spin_orbit_per_eV_per_atom": 0.35, "dimensions_of_bonding": 3, "is_polar": false, "nearest_neighbours_Å": {"Au–Ge": 2.51, "Au–Sn": 2.85, "Sr–Au": 3.43}, "neighbours": {"Sr": "8 Au (4 at 3.43 and 4 at 3.48 Å), 4 Ge at 3.45 Å and 4 Sn at 3.76 Å [1 more Ge at 3.90 Å]", "Au1": "4 Ge at 2.65 Å, 4 Au at 3.23 Å and 4 Sr at 3.43 Å", "Au2": "1 Ge at 2.51 Å, 4 Sn at 2.85 Å and 4 Sr at 3.48 Å", "Sn": "4 Au at 2.85 Å, 4 Sn at 3.23 Å and 4 Sr at 3.76 Å [distorted cuboctahedron]", "Ge": "5 Au (1 at 2.51 and 4 at 2.65 Å) and 4 Sr at 3.45 Å [1 more Sr at 3.90 Å]"}, "lowest_mixture_of_other_formulas": [{"formula": "SrAu2Ge2", "space_group": "I4/mmm", "share_of_atoms": 0.5, "formation_energy_eV_per_atom": -0.514, "structure_is_from": "the Materials Project"}, {"formula": "SrAu2Sn2", "space_group": "P4/nmm", "share_of_atoms": 0.5, "formation_energy_eV_per_atom": -0.585, "structure_is_from": "the Materials Project"}], "energy_above_that_mixture_meV_per_atom": -5}, "structure": {"origin_choice": 2, "cell": {"a": 4.569, "c": 11.101}, "sites": [["Sr", "2c", 0.25, 0.25, 0.2305], ["Au", "2a", 0.75, 0.25, 0], ["Au", "2c", 0.25, 0.25, 0.6528], ["Sn", "2b", 0.75, 0.25, 0.5], ["Ge", "2c", 0.25, 0.25, 0.8793]], "relaxed_in": "r²SCAN", "before_relaxation": {"source": "a calculated one from the Open Quantum Materials Database", "space_group": "P4/nmm", "origin_choice": 2, "cell": {"a": 4.611, "c": 11.24}, "sites": [["Sr", "2c", 0.25, 0.25, 0.2306], ["Au", "2a", 0.75, 0.25, 0], ["Au", "2c", 0.25, 0.25, 0.6535], ["Sn", "2b", 0.75, 0.25, 0.5], ["Ge", "2c", 0.25, 0.25, 0.8792]]}}, "notes_on_the_results": {"notes": ["The relaxed crystal is itself among the listed phases, one from OQMD.", "No lower state came from starting with parallel spins."]}, "run_times": {"relaxation_and_ground_state": ["The learned potential PET-MAD, first guess at the structure, which DFT may not use (10 atoms): 11 s on 4 vCPUs (AMD EPYC).", "Our DFT code, r²SCAN single point, 5 runs (10 atoms): from 10 s (128 k-points, light settings) to 22 s (384 k-points) on 4 vCPUs (AMD EPYC), summing to 73 s.", "Our DFT code, r²SCAN relaxation, 2 runs (10 atoms, 4 steps): 11 s (192 k-points) and 14 s (384 k-points) on 16 vCPUs (AMD EPYC).", "Our DFT code, r²SCAN single point with band energies (10 atoms, 196 k-points, bands at 111 k-points): 13 s on 16 vCPUs (AMD EPYC).", "Our DFT code, r²SCAN single point with density of states (10 atoms, 147 k-points, 1,176-point k-mesh for the density of states): 12 s on 16 vCPUs (AMD EPYC).", "Our DFT code, r²SCAN+SOC single point with density of states (10 atoms, 147 k-points, 1,176-point k-mesh for the density of states): 35 s on 16 vCPUs (AMD EPYC).", "Together these used 28 vCPU-minutes."]}}